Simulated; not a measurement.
{"formula": "Mg2HfRh3", "space_group": "P4/mmm", "property": "relaxed structure and formation energy", "method": {"name": "r²SCAN", "program": "dft", "known_error": "On alloys and other crystals with few anions or none in our tests, it missed measured formation enthalpies by 0.05 eV per atom and volumes by 1.5% on average. Its competing phases and elements may have used any of our builds. Put on one zero, their energies agreed within 0.13 meV per atom in nine of ten, but about one magnetic run in fifty ended in another state."}, "notes": ["A learned potential took the relaxation's first steps, and DFT finished it. No distortion of lower symmetry was looked for, except any that an order of spins or orbitals brings, so the crystal may be unstable against one.", "The values with spin–orbit coupling rest on a further run, with no atom moved. All the others leave it out.", "The hull is built from a list of measured and predicted phases of these elements, in the same method. Most of those were relaxed by a learned potential and then loosely by DFT, which in a few left the potential's cell as it was.", "In our tests the cohesive energies of 22 transition metals missed by 0.4 eV per atom on average, and a compound carries its elements' errors in proportion.", "The states at the Fermi level are averaged over about 0.1 eV.", "A label such as Rh1 counts that element's sites, in the structure's order.", "The formation energy is relative to hcp Mg, hcp Hf and fcc Rh."], "values": {"formation_energy_eV_per_atom": -0.769, "energy_above_hull_meV_per_atom": 36, "cohesive_energy_eV_per_atom": 5.12, "band_gap_eV": 0.0, "states_at_fermi_level_per_eV_per_atom": 0.3, "unenhanced_sommerfeld_coefficient_mJ_per_K2_per_mol_of_atoms": 0.7, "density_g_per_cm3": 9.49, "volume_Å3_per_atom": 15.63, "magnetic_order": "none", "formation_energy_with_spin_orbit_eV_per_atom": -0.769, "band_gap_with_spin_orbit_eV": 0.0, "states_at_fermi_level_with_spin_orbit_per_eV_per_atom": 0.3, "dimensions_of_bonding": 3, "is_polar": false, "nearest_neighbours_Å": {"Mg–Rh": 2.68, "Hf–Rh": 2.73}, "neighbours": {"Mg": "8 Rh (4 at 2.68 and 4 at 2.78 Å), 5 Mg (1 at 2.91 and 4 at 3.18 Å) and 1 Hf at 3.18 Å", "Hf": "8 Rh at 2.73 Å, 4 Hf at 3.18 Å and 2 Mg at 3.18 Å", "Rh1": "8 Mg at 2.68 Å and 6 Rh (2 at 3.09 and 4 at 3.18 Å)", "Rh2": "4 Hf at 2.73 Å, 4 Mg at 2.78 Å and 6 Rh (2 at 3.09 and 4 at 3.18 Å)"}, "lowest_mixture_of_other_formulas": [{"formula": "Mg3HfRh4", "space_group": "P4/mmm", "share_of_atoms": 0.667, "formation_energy_eV_per_atom": -0.738, "structure_is_from": "OQMD"}, {"formula": "MgHfRh2", "space_group": "Fm-3m", "share_of_atoms": 0.333, "formation_energy_eV_per_atom": -0.906, "structure_is_from": "the Materials Project"}], "energy_above_that_mixture_meV_per_atom": 26}, "structure": {"cell": {"a": 3.18, "c": 9.275}, "sites": [["Mg", "2g", 0, 0, 0.3431], ["Hf", "1a", 0, 0, 0], ["Rh", "1d", 0.5, 0.5, 0.5], ["Rh", "2h", 0.5, 0.5, 0.1668]], "relaxed_in": "r²SCAN", "before_relaxation": {"source": "a calculated one from the Open Quantum Materials Database", "space_group": "P4/mmm", "cell": {"a": 3.195, "c": 9.336}, "sites": [["Mg", "2g", 0, 0, 0.3434], ["Hf", "1a", 0, 0, 0], ["Rh", "1d", 0.5, 0.5, 0.5], ["Rh", "2h", 0.5, 0.5, 0.1662]]}}, "notes_on_the_results": {"notes": ["The crystal lies 36 meV per atom above another structure of this formula, one built by analogy with a form of ScMg₂Rh₃, in space group P-3m1. That structure has a formation energy of −0.805 eV per atom and 15.5 Å³ per atom, and is listed with 6 atoms in its primitive cell. On its own mesh of k-points, that structure's gap is zero in r²SCAN.", "No lower state came from starting with parallel spins."]}, "run_times": {"relaxation_and_ground_state": ["The learned potential PET-MAD, first guess at the structure, which DFT may not use (6 atoms): 9 s on 4 vCPUs (AMD EPYC).", "r²SCAN single point, 5 runs (6 atoms): from 8 s (324 k-points, light settings) to 14 s (968 k-points) on 4 vCPUs (Intel Xeon), summing to 55 s.", "r²SCAN relaxation (6 atoms, 392 k-points, 5 steps): 24 s on 4 vCPUs (Intel Xeon).", "r²SCAN relaxation (6 atoms, 968 k-points, 4 steps): 10 s on 16 vCPUs (Intel Xeon).", "r²SCAN single point with band energies (6 atoms, 432 k-points, bands at 234 k-points): 21 s on 4 vCPUs (Intel Xeon).", "r²SCAN single point with density of states (6 atoms, 200 k-points, 1,600-point k-mesh for the density of states): 21 s on 4 vCPUs (Intel Xeon).", "r²SCAN+SOC single point with density of states (6 atoms, 200 k-points, 1,600-point k-mesh for the density of states): 11 s on 16 vCPUs (AMD EPYC).", "Together these used 14 vCPU-minutes."]}}